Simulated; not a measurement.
{"formula": "WP2", "space_group": "Cmc2_1", "property": "plasma frequency and Fermi velocity", "method": {"name": "r²SCAN", "program": "The DFT code and BoltzTraP2 26.3.1", "known_error": "In our tests on 28 metals, its plasma frequencies missed the measured ones by 13% in the median and were mostly too high, most of all in the magnets Fe and FeSn, at 1.7 and 2.6 times the measured."}, "notes": ["BoltzTraP2 interpolated the bands from 396 irreducible k-points. The sums over the Fermi surface are at 300 K, without spin–orbit coupling. The plasma frequency is Drude's, unscreened. All electrons are taken to have one mean free path λ, which isn't calculated. Correlations that make electrons heavier are left out.", "The remaining notes are on the crystal's structure and ground state.", "A real form can lie above another if it is made at high pressure or temperature. DFT can also misrank two forms, as r²SCAN puts rutile above anatase, and hcp Co above bcc."], "structure": {"cell": {"a": 3.184, "b": 11.17, "c": 4.99}, "sites": [["W", "4a", 0, 0.0934, 0], ["P", "4a", 0, 0.2994, 0.1986], ["P", "4a", 0, 0.4308, 0.8815]], "relaxed_in": "r²SCAN", "starting_structure": "a measured one from the Crystallography Open Database"}, "values": {"plasma_frequency_eV": 2.4, "rms_fermi_velocity_1e5_m_per_s": 4.32, "resistivity_times_mean_free_path_1e-16_ohm_m2": 41.4, "lowest_plasma_frequency_eV": 2.05, "highest_plasma_frequency_eV": 2.63, "resistivity_times_mean_free_path_along_best_axis_1e-16_ohm_m2": 30.7, "resistivity_times_mean_free_path_along_worst_axis_1e-16_ohm_m2": 74.2}, "ground_state": {"method": "r²SCAN", "program": "dft", "energy_above_hull_meV_per_atom": 15, "magnetic_order": "none"}, "notes_on_the_results": {"notes": ["The plasma frequency is 2.63 eV along c, 2.48 along a and 2.05 along b, with a root mean square of 2.40.", "The resistivity times λ is 30.7 × 10⁻¹⁶ Ω m² along c, 37.9 along a and 74.2 along b, with a harmonic mean of 41.4.", "The remaining notes are on the crystal's structure and ground state.", "The crystal lies 15 meV per atom above another structure of this formula, one from our own calculations in space group P-6m2."]}, "run_times": {"this_property": ["r²SCAN single point with band energies, 2 runs (6 atoms, 480 k-points): 17 s (bands at 168 k-points) and 27 s (bands at 320 k-points) on 4 vCPUs.", "r²SCAN single point with band energies (6 atoms, 480 k-points, bands at 396 k-points): 10 s on 16 vCPUs (AMD EPYC).", "BoltzTraP2, band interpolation and Boltzmann transport, 2 runs (6 atoms): 5 s (3 bands, 168 irreducible k-points) and 6 s (4 bands, 396 irreducible k-points) on 4 vCPUs (AMD EPYC).", "Together these used 6.3 vCPU-minutes."]}}